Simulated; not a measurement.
{"title": "The residual resistivity of NiAl (CsCl type) with B on sites of Al, 6.1 for each 100 of all its sites, which is 12% of its Al sites", "composition, at.%": {"Ni": 50.0, "Al": 43.9, "B": 6.1}, "the perfect crystal": "NiAl (CsCl type), Pm-3m (221)", "series": ["The residual resistivity of NiAl (CsCl type) with B on sites of Al", "The residual resistivity of NiAl (CsCl type) with defects, about 6 for each 100 of all the crystal's sites", "The residual resistivity of aluminides with B on sites of Al, about 6 for each 100 of all the crystal's sites"], "method": "The Kubo–Greenwood formula, summed by our own script on the levels and velocities of plane-wave PAW DFT in VASP 6.6.1, in r²SCAN, PBEsol and LDA, all on structures that PBEsol relaxed at 520 eV on 2×2×2 k-points. Each method has one self-consistent run on each cell, on 8 other inequivalent k-points, at 400 eV, with a Gaussian smearing of 0.1 eV and the PBE PAW datasets B, Al and Ni. These cells have no spin, since PBEsol, begun with parallel moments, had kept none over 0.15 μB by the end of its relaxation, though its iterations can lose weak ones. A periodic cell conducts perfectly by itself, so each one's conductivity, as a mean over directions, was summed with an added scattering rate η of 0.1 to 0.5 eV (a Lorentzian's half width), and fitted to 1/(ρ + aη) + cη. The result is the cells' mean ρ, and the extrapolation is our own. The atoms are at rest, so it leaves out phonons, as well as grain boundaries, surfaces, spin–orbit coupling and localisation beyond the cell.", "structures found by": "Three supercells of different shapes each had 106 Ni and 106 Al sites. In each, 13 random Al atoms were replaced by B. Each cell was shaken and relaxed on the learned potential PET-MAD, and PBEsol then relaxed its atoms and its cell. The disorder is frozen in, and wasn't annealed. We didn't calculate whether the crystal would hold so much, or would hold it in this form, so a real film may instead have other defects, clusters or a second phase.", "our tests": "We compared about 680 of our results with about 3 defects for each 100 sites, in PBEsol, with the dilute limit by another method and program, which they needn't match exactly. In hosts with ample carriers, about 530 defects with no spin gave a median of 0.99 times that limit, with four fifths between 0.78 and 1.22 times, and all between 0.3 and 2.5. Another 70 weak scatterers, whose limit is under 5 µΩ·cm, gave 0.8 to 2.3 times, and 34 that were run with spin 0.2 to 1.9. In semimetals and other hosts with few carriers, 46 gave 0.1 to 3.3 times. That leaves out the cases that we call unresolved and ten whose guests lay in another place, and no larger amount was compared. The functionals share these errors, so their spread is no bound on them.", "lab check": "This method narrowly passed its lab check on crystals. r²SCAN (or PBEsol, for three with moments) was off by a factor of 1.32 on average, where our limit for passing is 1.35, against the measured residual resistivities of 21 crystals with 2 to 26% of vacancies or solutes. It gave 0.6 to 1.3 times the measured value, but 3.5 times for one nitride whose perfect crystal is unstable. It put in the right order all ten pairs that differ only in amount, and whose measured values differ by over 20%. None had interstitials or exchanged atoms, and none was of NiAl, TiN, Ru, Mo, Rh or Ir.", "doubts": ["Some of these results are doubtful; see the notes after them."], "results": {"r²SCAN": {"the residual resistivity, in µΩ·cm": 37.2, "the same from each cell alone, µΩ·cm": [36.8, 35.9, 39.1], "the same from η of 0.2 to 0.6 eV, µΩ·cm": 39.8, "the same for the perfect crystal, which should give zero, µΩ·cm": 0.3, "states at the Fermi level, per eV and atom": 0.37, "the perfect crystal's states there": 0.38}, "PBEsol": {"the residual resistivity, in µΩ·cm": 35.9, "the same from each cell alone, µΩ·cm": [34.9, 34.5, 38.2], "the same from η of 0.2 to 0.6 eV, µΩ·cm": 38.2, "the same for the perfect crystal, which should give zero, µΩ·cm": 0.3, "states at the Fermi level, per eV and atom": 0.38, "the perfect crystal's states there": 0.39}, "LDA": {"the residual resistivity, in µΩ·cm": 34.8, "the same from each cell alone, µΩ·cm": [33.8, 33.4, 37.3], "the same from η of 0.2 to 0.6 eV, µΩ·cm": 37.2, "the same for the perfect crystal, which should give zero, µΩ·cm": 0.3, "states at the Fermi level, per eV and atom": 0.37, "the perfect crystal's states there": 0.39}}, "the methods' range, as % of their mean": 7, "the resistivity over the number of defects for each 100 of all the sites, µΩ·cm": {"r²SCAN": 6.1, "PBEsol": 5.9, "LDA": 5.7}, "each element's rough share of the states at the Fermi level within the atoms' spheres, in r²SCAN, %": {"Ni": 90, "Al": 8, "B": 2}, "the relaxed cells, in PBEsol": {"density, g/cm³": 6.1, "the perfect crystal's density, g/cm³": 6.09, "swelling over the perfect crystal with as many sites, % by volume (unsure by 0.5 points or more)": -2.6, "the largest principal strain of any cell against the perfect crystal, at equal volumes, % (unsure by up to 2 points)": 0.7, "rms move of the atoms from their sites, Å": 0.27, "shortest and typical distance from an atom of the first element to the nearest of the second, Å": {"B–B": [2.93, 3.38], "B–Al": [2.38, 2.6], "B–Ni": [1.9, 2.06], "Al–Al": [2.63, 2.74], "Al–Ni": [2.29, 2.42], "Ni–Ni": [2.38, 2.6]}}, "the first cell": {"vectors, Å": [[0.013, -11.287, 5.681], [2.858, -5.639, -11.347], [14.236, 2.802, 2.832]], "atoms, Å": [["B", 3.8, -7.3, 1.87], ["B", 4.54, -4.17, 1.08], ["B", 7.06, -12.35, -3.93], ["B", 7.35, -7.36, 4.35], ["B", 7.17, -4.46, -4.28], ["B", 6.97, -12.48, 1.26], ["B", 10.08, -9.8, -1.69], ["B", 9.95, -9.67, 4.23], ["B", 10.19, -1.65, -1.22], ["B", 15.69, -12.66, -1.41], ["B", 1.44, -9.95, 1.35], ["B", 1.1, -7.46, 3.99], ["B", 4.02, -6.8, -9.52], ["Al", 4.33, -9.81, -7.12], ["Al", 4.37, -15.43, -4.26], ["Al", 4.25, -12.69, -4.17], ["Al", 4.24, -12.66, -1.4], ["Al", 4.25, -9.9, -4.33], ["Al", 4.31, -9.74, -1.3], ["Al", 4.36, -9.8, 1.52], ["Al", 4.25, -9.81, 4.23], ["Al", 4.32, -6.92, -7.06], ["Al", 4.36, -6.99, -4.29], ["Al", 4.33, -6.97, -1.49], ["Al", 4.43, -7.09, 4.28], ["Al", 4.31, -4.15, -7.13], ["Al", 4.35, -4.17, -4.24], ["Al", 4.4, -4.18, -1.52], ["Al", 7.0, -10.01, -7.2], ["Al", 4.29, -12.73, 1.48], ["Al", 4.21, -1.38, -1.41], ["Al", 4.37, -1.35, 1.43], ["Al", 7.06, -15.44, -4.43], ["Al", 7.13, -12.67, -1.43], ["Al", 7.15, -9.88, -4.2], ["Al", 7.04, -9.85, -1.38], ["Al", 7.08, -9.69, 1.34], ["Al", 7.22, -10.0, 4.18], ["Al", 7.12, -7.04, -7.14], ["Al", 7.18, -7.09, -4.28], ["Al", 7.16, -7.13, -1.38], ["Al", 7.18, -6.96, 1.42], ["Al", 10.13, -12.77, -4.25], ["Al", 7.19, -4.09, -7.18], ["Al", 7.24, -4.11, -1.48], ["Al", 7.16, -4.22, 1.41], ["Al", 6.9, -4.48, 4.13], ["Al", 7.08, -1.42, -1.39], ["Al", 7.17, -1.38, 1.39], ["Al", 9.87, -7.11, -7.13], ["Al", 7.18, -9.9, 7.05], ["Al", 9.85, -12.83, -1.39], ["Al", 9.96, -9.94, -4.36], ["Al", 9.9, -9.97, 1.54], ["Al", 9.93, -7.09, -4.3], ["Al", 9.99, -7.04, -1.45], ["Al", 9.96, -7.15, 1.36], ["Al", 10.0, -7.06, 4.27], ["Al", 12.85, -12.74, -4.23], ["Al", 9.91, -4.19, -7.05], ["Al", 9.95, -4.14, -4.22], ["Al", 10.04, -4.25, -1.4], ["Al", 9.99, -4.23, 1.43], ["Al", 9.95, -4.28, 4.27], ["Al", 10.03, -1.36, -4.33], ["Al", 9.95, -1.38, 1.44], ["Al", 12.81, -7.09, -7.05], ["Al", 9.96, 1.36, 1.46], ["Al", 12.74, -12.63, -1.4], ["Al", 12.79, -9.97, -4.3], ["Al", 12.88, -9.93, -1.44], ["Al", 12.75, -9.93, 1.4], ["Al", 12.83, -9.92, 4.24], ["Al", 12.78, -7.11, -4.29], ["Al", 12.82, -7.07, -1.44], ["Al", 12.81, -7.14, 1.43], ["Al", 12.74, -7.17, 4.21], ["Al", 12.83, -7.19, 7.03], ["Al", 12.86, -4.24, -7.04], ["Al", 12.83, -4.21, -4.27], ["Al", 12.83, -4.24, -1.41], ["Al", 12.86, -4.29, 1.45], ["Al", 12.81, -4.31, 4.24], ["Al", 15.68, -9.98, -4.25], ["Al", 12.77, -1.34, -4.27], ["Al", 12.82, -1.39, -1.41], ["Al", 12.9, -1.38, 1.52], ["Al", 12.94, -1.4, 4.29], ["Al", 12.89, 1.4, 1.5], ["Al", 15.66, -4.3, -7.05], ["Al", 15.75, -9.79, -1.49], ["Al", 15.71, -9.87, 1.4], ["Al", 1.47, -12.74, 1.4], ["Al", 15.78, -7.14, -4.23], ["Al", 15.7, -7.06, -1.47], ["Al", 1.47, -9.83, -1.44], ["Al", 1.42, -10.05, 4.41], ["Al", 15.64, -4.19, -4.26], ["Al", 15.66, -4.22, -1.43], ["Al", 1.53, -7.04, -1.35], ["Al", 1.41, -7.07, 1.4], ["Al", 15.66, -1.4, -4.2], ["Al", 1.41, -4.23, -4.24], ["Al", 1.5, -4.25, -1.27], ["Al", 1.63, -4.4, 1.54], ["Al", 1.41, -1.42, -1.49], ["Ni", 0.04, -5.79, 2.85], ["Ni", 16.99, -2.75, -8.25], ["Ni", 2.77, -14.24, -5.61], ["Ni", 2.74, -14.21, -2.94], ["Ni", 3.33, -11.69, -6.05], ["Ni", 2.88, -11.2, -2.77], ["Ni", 2.83, -11.16, 0.1], ["Ni", 2.79, -11.18, 2.72], ["Ni", 2.94, -8.33, -8.46], ["Ni", 2.9, -8.36, -5.72], ["Ni", 2.9, -8.41, -2.91], ["Ni", 2.77, -8.54, 0.24], ["Ni", 2.53, -8.66, 2.8], ["Ni", 2.74, -5.5, -8.56], ["Ni", 2.89, -5.59, -5.67], ["Ni", 2.87, -5.62, -2.87], ["Ni", 3.35, -5.79, 0.45], ["Ni", 2.55, -6.16, 3.27], ["Ni", 2.9, -2.83, -5.66], ["Ni", 2.8, -2.87, -2.8], ["Ni", 3.1, -3.03, 0.11], ["Ni", 2.43, -0.5, 0.4], ["Ni", 5.34, -13.78, -6.02], ["Ni", 5.82, -13.96, -2.95], ["Ni", 5.88, -11.38, -5.49], ["Ni", 5.66, -11.25, -2.83], ["Ni", 5.73, -11.35, 0.07], ["Ni", 5.76, -11.37, 2.76], ["Ni", 5.48, -8.12, -8.75], ["Ni", 5.76, -8.5, -5.68], ["Ni", 5.69, -8.46, -2.88], ["Ni", 5.2, -7.84, 0.53], ["Ni", 5.99, -8.26, 2.99], ["Ni", 5.95, -8.47, 5.51], ["Ni", 5.72, -5.57, -8.52], ["Ni", 5.85, -5.47, -5.65], ["Ni", 5.9, -5.51, -2.94], ["Ni", 5.83, -5.49, -0.13], ["Ni", 5.05, -5.72, 2.27], ["Ni", 5.69, -2.74, -5.71], ["Ni", 6.33, -2.81, -3.33], ["Ni", 5.68, -2.83, 0.07], ["Ni", 5.47, -3.07, 2.69], ["Ni", 5.65, 0.05, -0.05], ["Ni", 8.34, -13.81, -3.21], ["Ni", 8.42, -11.56, -5.33], ["Ni", 8.66, -11.2, -2.68], ["Ni", 8.39, -11.38, 0.08], ["Ni", 8.28, -11.49, 2.57], ["Ni", 8.48, -8.58, -5.79], ["Ni", 8.67, -8.6, -2.78], ["Ni", 8.86, -8.81, -0.26], ["Ni", 8.55, -8.4, 2.94], ["Ni", 8.64, -8.6, 5.54], ["Ni", 8.6, -5.56, -8.55], ["Ni", 8.45, -5.46, -5.59], ["Ni", 8.53, -5.61, -2.9], ["Ni", 8.56, -5.61, -0.02], ["Ni", 8.59, -5.69, 2.84], ["Ni", 8.13, -2.77, -5.16], ["Ni", 8.83, -2.59, -2.61], ["Ni", 8.69, -2.69, -0.07], ["Ni", 8.54, -2.85, 2.84], ["Ni", 9.05, -0.05, -0.56], ["Ni", 11.42, -14.16, -2.76], ["Ni", 11.16, -11.49, -5.9], ["Ni", 11.29, -11.22, -2.8], ["Ni", 11.01, -11.05, -0.31], ["Ni", 10.87, -11.33, 3.34], ["Ni", 11.3, -8.52, -5.75], ["Ni", 11.35, -8.57, -2.84], ["Ni", 11.38, -8.56, -0.08], ["Ni", 11.22, -8.65, 2.94], ["Ni", 11.28, -8.64, 5.6], ["Ni", 11.35, -5.65, -8.4], ["Ni", 11.34, -5.64, -5.65], ["Ni", 11.39, -5.66, -2.89], ["Ni", 11.4, -5.69, 0.03], ["Ni", 11.38, -5.69, 2.81], ["Ni", 11.43, -5.7, 5.68], ["Ni", 11.44, -2.82, -5.69], ["Ni", 11.36, -2.69, -2.77], ["Ni", 11.42, -2.77, 0.02], ["Ni", 11.43, -2.82, 2.87], ["Ni", 11.49, -0.04, 0.11], ["Ni", 11.34, -0.04, 2.87], ["Ni", 14.38, -14.03, -2.69], ["Ni", 14.41, -11.44, -2.72], ["Ni", 14.39, -11.36, -0.09], ["Ni", 14.26, -11.26, 2.78], ["Ni", 14.3, -8.52, -5.65], ["Ni", 14.19, -8.48, -2.88], ["Ni", 14.26, -8.49, -0.01], ["Ni", 14.38, -8.42, 2.89], ["Ni", 14.42, -8.36, 5.47], ["Ni", 14.3, -5.73, -5.65], ["Ni", 14.26, -5.67, -2.89], ["Ni", 14.27, -5.65, 0.0], ["Ni", 14.35, -5.81, 2.94], ["Ni", 14.26, -5.83, 5.57], ["Ni", 14.33, -2.66, -5.78], ["Ni", 14.18, -2.81, -2.84], ["Ni", 14.28, -2.83, 0.1], ["Ni", 14.23, -2.87, 2.89], ["Ni", 14.23, -0.02, 0.0], ["Ni", 0.52, -2.53, 0.41]]}, "notes_on_the_results": {"doubts": ["In the relaxation up to 13 of a cell's atoms on sites moved by over 0.6 Å, so many of its defects may have changed their form, and the name says only how they began."]}, "run_times": ["relaxations with the learned potential PET-MAD, and not DFT, 4 runs (212 atoms): 32 to 202 s each on 4 vCPUs (AMD EPYC).", "PBEsol test for moments, in VASP, 4 runs (212 atoms): 1,669 to 2,120 s each on 32 vCPUs (AMD EPYC).", "PBEsol relaxation, in VASP, 6 runs (212 atoms): 910 to 7,272 s each on 32 vCPUs (AMD EPYC, Intel Xeon).", "r²SCAN single point with optical matrix elements, in VASP, 6 runs (212 atoms): 3,160 to 4,909 s each on 32 vCPUs (AMD EPYC, Intel Xeon).", "PBEsol single point with optical matrix elements, in VASP, 6 runs (212 atoms): 1,290 to 2,258 s each on 32 vCPUs (AMD EPYC, Intel Xeon).", "LDA single point with optical matrix elements, in VASP, 6 runs (212 atoms): 933 to 2,348 s each on 32 vCPUs (AMD EPYC, Intel Xeon)."]}